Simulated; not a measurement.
{"formula": "HoCuIn", "space_group": "P-62m", "property": "surface energy and work function", "of": {"face": "(1 1 -2 1)", "terminations": ["2 Cu, with 2 Ho at 0.24 Å beneath it as cut", "CuIn, with Ho at 0.47 Å beneath it as cut"]}, "method": {"name": "r²SCAN on a slab", "program": "our DFT code", "known_error": "In our r²SCAN tests, work functions were 0.2 eV too low on average and up to 0.7 (37 faces of 16 crystals), and five elements' mean surface energies within 21% of measurement; compounds' are untested."}, "notes": ["The surface stress is rough: in our test on one face of a metal, it went from 0.8 to 1.9 N/m with the mesh and the thickness.", "The cut breaks 13.0 Ho–In (3.14 to 3.29 Å), 10.1 Ho–Cu (2.96 to 3.05 Å), 7.2 Cu–In (2.71 to 2.81 Å) and 2.9 In–In (3.30 Å) bonds per nm², for the two new faces together.", "The slab's two sides differ, so its energy and stress are their means, and any pair of numbers is in the order of the terminations.", "The slab is bare and stoichiometric. A learned potential (PET-OMat) chose its cut and starting positions, from which r²SCAN relaxed it, with its middle held. A reconstruction may have been missed, and no other thickness was tried.", "The remaining notes are on the crystal's structure and ground state.", "Ho is calculated as trivalent, with its 4f electrons held in the core, so their moment and levels are left out. Its PAW file is pslibrary's, regenerated with an added f projector that was set by agreement with VASP."], "values": {"mean_surface_energy_J_per_m2": 1.22, "work_function_eV": [3.52, 4.12], "mean_tensile_surface_stress_averaged_over_directions_N_per_m": 1.1, "outer_atoms_move_out_from_slab_middle_A": [{"Cu": -0.27}, {"In": -0.03, "Cu": -0.07}]}, "structure": {"cell": {"a": 7.445, "c": 3.84}, "sites": [["Ho", "3f", 0.4097, 0, 0], ["Cu", "1a", 0, 0, 0], ["Cu", "2d", "1/3", "2/3", 0.5], ["In", "3g", 0.7439, 0, 0.5]], "relaxed_in": "r²SCAN", "starting_structure": "a calculated one from the Materials Project", "slab": {"atoms": 36, "thickness_A": 10.7, "surface_cell": {"a": 8.38, "b": 8.38, "gamma": 100.7}}}, "ground_state": {"method": "r²SCAN", "program": "our DFT code", "energy_above_hull_meV_per_atom": 0, "magnetic_order_without_4f_moments": "none"}, "run_times": {"this_property": ["The learned potential PET-OMat, first guess at the structure, which DFT may not use (9 atoms): 9 s on 4 vCPUs (AMD EPYC).", "The learned potential PET-OMat, screening and relaxations of candidate slabs, 3 runs (at most 112 atoms): from 28 s (1 face) to 3.9 min (10 faces) on 16 vCPUs (AMD EPYC), summing to 5.1 min.", "Our DFT code, r²SCAN relaxation in a fixed cell, 4 runs (cell with vacuum): from 28 s (27 atoms, 25 k-points, 4 steps) to 2.4 min (36 atoms, 25 k-points, 5 steps) on 16 vCPUs (AMD EPYC), summing to 4.8 min.", "Our DFT code, r²SCAN single point, 5 runs: from 41 s (27 atoms, 64 k-points, cell with vacuum) to 88 s (36 atoms, 49 k-points, cell with vacuum) on 16 vCPUs (AMD EPYC), summing to 5.4 min.", "Our DFT code, r²SCAN single point, 3 runs (9 atoms): from 37 s (1,088 k-points) to 2.7 min (1,320 k-points) on 4 vCPUs (AMD EPYC), summing to 6.0 min.", "Together these used 4.5 vCPU-hours.", "These runs were for 4 cuts of its faces together."]}}